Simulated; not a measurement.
{"subject": "Diffusion of one Co adatom on Cu(111) with Co in a quarter of its top layer", "series": ["Adatoms on Cu(111) with Co in a quarter of its top layer, in which the adatom changes", "Co adatoms on Cu(111), with a solute in a quarter of its top layer, in which the solute changes"], "substrate": "The cell has Co₄Cu₆₀ and one adatom, in 10.08 × 10.08 Å at 60°, and is 21.7 Å high. It was cut from the fcc crystal (a = 3.564 Å in PBEsol), with close-packed rows along x, and its lowest 32 atoms are held. The added element's arrangement is a chosen model, p(2×2), and wasn't compared with others, such as mixed, clustered or misfitted ones. In PBEsol the slab's moments of over 0.3 μB are all parallel. The clean slab was relaxed in each semilocal method, also from one random shake, which found nothing lower by over 0.02 eV. No other reconstruction was tried, whatever the real face does.", "method": {"PBEsol": "Plane-wave PAW in the DFT code, with a cutoff of 420 eV (the middle of a smooth one), 3 × 3 k-points centred on Γ, Gaussian smearing of 0.15 eV extrapolated to zero, and a dipole correction. Spin is collinear, with a free moment. Each site and saddle is converged to 0.03 eV/Å on DFT's own forces, and each saddle's DFT curvature along its path is negative or nearly zero, unless a doubt says otherwise. Forces had an SCF tolerance of 1e-6 eV an atom, which is looser than the default. Each energy had the default, and the program's search for lower electronic states. In a magnetic slab that search keeps the order of the slab's moments.", "r²SCAN+rVV10": "Converged in the same way at its own lattice constant (-0.1%), with a cutoff of 510 eV. Its points began at PBEsol's, and it had no search of its own for other sites or paths.", "RPBE": "Converged in the same way at its own lattice constant (+3.1%), with a cutoff of 420 eV. Its points began at PBEsol's, and it had no search of its own for other sites or paths.", "search": "The learned potential PET-OMat-S v1.0.0, corrected to this case's 26 PBEsol points, proposed the structures. From 10 unlike places it found 2 sites and traced 4 paths between sites, and 6 exchanges with one surface atom, of which DFT followed the lowest if it came within about 0.6 eV of the hops. Every energy here is DFT's, but which sites a saddle joins, and the stability of each point in other directions, rest on that corrected potential.", "left_out": "The energies have no zero-point or thermal part, and no spin–orbit coupling. The cell is neutral, and the surface has no defects but those named."}, "known_errors": ["No measurement on a strained, capped, alloyed or partly covered metal was compared. Against 87 measured barriers on flat faces, mostly of metals, r²SCAN+rVV10's median error is 26% (0.08 eV), more often too high than too low, which misses our mark of 20%. Between cases that share an adatom or a substrate and differ by over 0.1 eV, it has the right order in 169 of 186 pairs, with a mean error of 47% of the mean difference. The measurements have errors too, and those of different laboratories sometimes differ severalfold. On the 67 that all three have, the median errors are 25% in r²SCAN+rVV10, 26% in PBEsol and 19% in RPBE.", "Against 26 measured adsorption energies of metal atoms, nearly all on metals, r²SCAN+rVV10's median error is 26% (0.53 eV; always guessing the measured median gives 15%), and it binds too strongly in 21. That misses our mark of 10%.", "A harder search from other starts, begun on another potential, was made for 24 random cases of this sort. It changed none of 31 barriers by over 0.03 eV, and 2 more had a value in only one of the searches. Rearranged structures are only met by chance, and it met one over 0.1 eV below the usual search's lowest in 1 of those cases. In one its lowest site was 1.6 eV (20%) higher.", "In 15 random cases on flat metals, two more layers with a finer k-mesh and more vacuum changed barriers by a mean of 0.01 eV (2% of their mean size) and at most 0.03 eV, and adsorption energies by a mean of 0.04 eV (1% or less of their mean size) and at most 0.14 eV. In 1 case the larger cell gave no barrier. In one more the two cells' lowest sites were unlike structures, 2.8 eV apart.", "In 11 random cases on flat metals, a wider cell changed barriers by a mean of 0.01 eV (3% of their mean size) and at most 0.07 eV, and adsorption energies by a mean of 0.04 eV (1% of their mean size) and at most 0.11 eV. In one more the two cells' lowest sites were unlike structures, 1.1 eV apart."], "meanings": "An adsorption energy is from the clean slab and the free atom, and is negative where the atom binds. A barrier for hopping is the highest saddle on the lowest route that was found from the adatom's lowest site to a copy of it, less that site's energy. A structure counts as rearranged, and not as a site, if an atom of the slab has left its place, or if the adatom lies over 2 Å below where it would touch the slab from above (by covalent radii). In an exchange the adatom takes a surface atom's place, and that atom becomes the adatom. Its barrier also counts from the lowest site.", "doubts": ["Some of these results are doubtful; see the notes after them."], "energies_eV": {"barrier for hopping, in the easiest direction": {"PBEsol": 0.811, "r²SCAN+rVV10": 0.158, "RPBE": 0.561}, "barrier for exchange with a surface atom": {"PBEsol": 1.379, "r²SCAN+rVV10": 1.488, "RPBE": 1.15}, "adsorption energy": {"PBEsol": -4.148, "r²SCAN+rVV10": -3.4, "RPBE": -2.997}}, "agreement_between_methods": ["The barrier for hopping spans 0.653 eV among these 3 methods, or 128% of their mean size.", "The adsorption energy spans 1.151 eV among these 3 methods, or 33% of their mean size.", "Of the easiest hop and exchange, the easiest hop is lower in PBEsol, r²SCAN+rVV10 and RPBE.", "They agree on the sign of each energy that more than one of them gives."], "rates_per_second": {"about": "At 25, 100, 250 and 400 °C, for crossing one copy of that saddle from the site that its barrier counts from, by transition-state theory with no tunnelling or recrossing. Every method takes PBEsol's prefactors, which treat the adatom alone, on a held slab, as a quantum harmonic oscillator. The prefactors haven't been checked against measurements, and an error of 0.1 eV in a barrier changes a rate 49-fold at 25 °C and 5.6-fold at 400 °C.", "hopping, in the easiest direction": {"prefactor": "2.2e12, 2.2e12, 2.2e12, 2.2e12 (from vibrations of 1.4, 4.2 and 7.4 THz at the site, and 3.4 and 6.2 THz across the saddle)", "note": "The barrier is under 3 kT from 400 °C in r²SCAN+rVV10. The motion is then no longer by separate hops, and the rate is only a scale.", "PBEsol": "4.3e-2, 2.4e1, 3.3e4, 1.8e6", "r²SCAN+rVV10": "4.7e9, 1.6e10, 6.5e10, 1.4e11", "RPBE": "7.3e2, 5.8e4, 8.5e6, 1.4e8", "fastest_over_slowest": "1.1e11, 6.6e8, 2.0e6, 7.7e4"}, "exchange with a surface atom": {"prefactor": "2.2e12, 2.2e12, 2.2e12, 2.2e12 (assumed to be that for hopping in the easiest direction, so these rates may be tenfold off or more)", "PBEsol": "1.1e-11, 5.2e-7, 1.1e-1, 1.0e2", "r²SCAN+rVV10": "1.6e-13, 1.7e-8, 1.0e-2, 1.6e1", "RPBE": "8.0e-8, 6.4e-4, 1.8e1, 5.3e3", "fastest_over_slowest": "5.2e5, 3.7e4, 1.8e3, 3.4e2"}}, "routes_in_PBEsol": {"barrier for hopping, in the easiest direction": "Routes of this height span the whole plane. On the corrected potential one of them has 5 moves, of 0.7, 0.6, 0.7, 3.1 and 0.7 Å, and advances by (2.5, -4.4) Å.", "barrier for exchange with a surface atom": "On the corrected potential the Cu atom that is pushed out ends 3.0 Å from where the adatom was."}, "sites_and_saddles_in_PBEsol": {"lowest site": {"place": "0.4 Å from a bridge", "nearest_neighbours_A": "1 Co at 2.06, 1 Cu at 2.33, 1 Cu at 2.51", "height_over_the_clean_slab's_outermost_atom_A": 1.62, "most_displaced_atom_of_the_slab": "Cu, by 0.11 Å", "adatom's_Bader_charge_e": 0.14, "adatom's_Hirshfeld_moment_muB_along_the_top_layer's": 2.15, "change_in_the_work_function_eV": -0.44, "atoms_around_the_adatom_A": "Co 0.00 0.00 0.00; Co -0.34 1.02 -1.76; Cu 1.00 -1.32 -1.64; Cu -1.54 -1.24 -1.55; Cu 2.17 0.91 -1.53; Cu -2.82 0.94 -1.59; Cu 0.95 3.14 -1.61; Cu 0.95 0.21 -3.68; Cu -0.31 -3.45 -1.61; Cu -1.57 3.14 -1.62; Cu -1.58 0.21 -3.68; Cu 3.49 -1.25 -1.62; Cu -0.31 -1.97 -3.66"}, "saddle of the hop": {"energy_over_the_lowest_site_eV": 0.811, "place": "an hcp hollow (above an atom of the second layer)", "nearest_neighbours_A": "1 Cu at 2.29, 1 Cu at 2.30, 1 Cu at 2.32", "height_over_the_clean_slab's_outermost_atom_A": 1.7, "most_displaced_atom_of_the_slab": "Cu, by 0.09 Å", "adatom's_Bader_charge_e": 0.18, "adatom's_Hirshfeld_moment_muB_along_the_top_layer's": 2.07, "change_in_the_work_function_eV": -0.48, "adatom's_rough_share_of_the_motion_along_the_path": 0.71, "atoms_around_the_adatom_A": "Co 0.00 0.00 0.00; Cu 1.27 0.78 -1.75; Cu -0.07 -1.51 -1.74; Cu -1.37 0.76 -1.72; Co 2.43 -1.42 -1.72; Co -0.06 2.90 -1.73; Co -2.57 -1.44 -1.73; Cu -0.06 0.01 -3.76; Cu 3.74 0.74 -1.70; Cu 1.21 -3.64 -1.70"}, "saddle of the exchange": {"energy_over_the_lowest_site_eV": 1.379, "nearest_neighbours_A": "1 Co at 2.08, 1 Cu at 2.24, 1 Cu at 2.30", "height_over_the_clean_slab's_outermost_atom_A": 1.21, "most_displaced_atom_of_the_slab": "Cu, by 1.74 Å, with its neighbours 1 Co at 2.24, 1 Co at 2.26, 1 Cu at 2.32, 1 Cu at 2.73 Å", "adatom's_Bader_charge_e": 0.13, "adatom's_Hirshfeld_moment_muB_along_the_top_layer's": 2.05, "change_in_the_work_function_eV": -0.2, "adatom's_rough_share_of_the_motion_along_the_path": 0.54, "atoms_around_the_adatom_A": "Co 0.00 0.00 0.00; Co 1.11 1.14 -1.34; Cu -0.35 -2.21 0.15; Cu -1.55 1.14 -1.25; Cu 2.14 -1.13 -1.12; Cu -2.53 -1.15 -1.10; Cu -0.23 0.29 -3.21; Cu -0.22 3.26 -1.21; Cu 1.06 -3.40 -1.26; Cu 1.02 -1.87 -3.23; Cu 3.56 1.00 -1.21; Co -1.52 -3.42 -1.36; Cu 2.29 0.29 -3.26; Cu -1.47 -1.88 -3.24; Cu 2.29 3.24 -1.20"}, "end of the exchange": {"nearest_neighbours_A": "1 Cu at 2.31, 1 Co at 2.33, 1 Cu at 2.43, 1 Cu at 2.46, 1 Cu at 2.48, 1 Cu at 2.49, 1 Cu at 2.51, 1 Cu at 2.52, 1 Co at 2.55, 1 Cu at 2.58", "height_over_the_clean_slab's_outermost_atom_A": -0.09, "most_displaced_atom_of_the_slab": "Cu, by 2.20 Å, with its neighbours 2 Co at 2.31, 1 Cu at 2.43 Å", "place": "in the place of the atom that it pushed out", "adatom's_Bader_charge_e": 0.03, "adatom's_Hirshfeld_moment_muB_along_the_top_layer's": 1.49, "change_in_the_work_function_eV": -0.34, "atoms_around_the_adatom_A": "Co 0.00 0.00 0.00; Cu -0.17 -1.36 1.87; Co 1.18 2.01 0.04; Cu -0.04 1.39 -1.99; Cu 1.24 -0.80 -1.96; Cu -1.28 -0.79 -1.97; Cu -1.31 2.11 0.10; Cu 2.51 -0.10 0.12; Cu -2.51 -0.07 0.14; Co -1.27 -2.21 0.02; Cu 1.26 -2.25 0.12; Cu 2.49 1.37 -1.94; Cu -2.55 1.38 -1.94; Cu -0.02 -2.98 -1.96"}, "other site 1": {"energy_over_the_lowest_site_eV": 0.004, "place": "0.4 Å from an hcp hollow (above an atom of the second layer)", "nearest_neighbours_A": "1 Co at 2.07, 1 Cu at 2.38, 1 Cu at 2.39", "height_over_the_clean_slab's_outermost_atom_A": 1.63, "most_displaced_atom_of_the_slab": "Co, by 0.10 Å", "adatom's_Bader_charge_e": 0.14, "adatom's_Hirshfeld_moment_muB_along_the_top_layer's": 2.16, "change_in_the_work_function_eV": -0.45, "atoms_around_the_adatom_A": "Co 0.00 0.00 0.00; Co 0.93 0.55 -1.76; Cu -0.42 -1.70 -1.61; Cu -1.69 0.51 -1.61; Cu 2.11 -1.65 -1.58; Cu -0.39 2.68 -1.58; Cu -0.39 -0.21 -3.69; Cu -2.93 -1.68 -1.62; Cu 3.40 0.51 -1.63; Cu 2.13 2.71 -1.63"}}, "clean_surface": {"work_function_eV": {"PBEsol": 4.97, "r²SCAN+rVV10": 4.96, "RPBE": 4.58}, "top_layer's_d_band_centre_from_the_Fermi_level_eV": {"PBEsol": {"Co": -1.06, "Cu": -2.46}}, "largest_Hirshfeld_moment_of_an_atom_muB": {"PBEsol": 1.55, "r²SCAN+rVV10": 1.91, "RPBE": 1.76}}, "free_atom": {"moment_muB": {"PBEsol": 3.0, "r²SCAN+rVV10": 3.0, "RPBE": 3.0}}, "notes_on_the_results": {"doubts": ["At the saddle of the hop the curvature along the estimated path is +0.15 eV/Å² in r²SCAN+rVV10, so it may be a shallow dip beside a slightly higher saddle."]}, "run_times": ["r²SCAN+rVV10 relaxation of a bulk metal in the DFT code (1 atoms): 8 s on 8 vCPUs (AMD EPYC).", "r²SCAN+rVV10 relaxation of a clean slab (64 atoms): 3,231 s on 16 vCPUs (AMD EPYC).", "PBEsol relaxation of a bulk metal in the DFT code (1 atoms): 7 s on 8 vCPUs (AMD EPYC).", "PBEsol relaxation of a clean slab, 2 runs (64 atoms): 38 to 517 s each on 16 vCPUs (AMD EPYC).", "search for sites and paths on the learned potential PET-OMat-S v1.0.0 (65 atoms): 209 s on 8 vCPUs (AMD EPYC).", "PBEsol single points that steer the search in the DFT code, 9 runs (65 atoms): 203 to 509 s each on 16 vCPUs (AMD EPYC, Intel Xeon, Intel Xeon 6975P-C).", "search for sites and paths on the learned potential PET-OMat-S v1.0.0, corrected to the DFT points so far, 4 runs (65 atoms): 127 to 242 s each on 8 vCPUs (AMD EPYC, Intel Xeon).", "PBEsol points that settle a minimum, and its search for lower states, in the DFT code, 3 runs (65 atoms): 964 to 1,063 s each on 16 vCPUs (AMD EPYC, Intel Xeon).", "PBEsol points that settle a saddle, and its search for lower states, in the DFT code, 3 runs (65 atoms): 1,046 to 2,132 s each on 16 vCPUs (AMD EPYC, Intel Xeon).", "PBEsol single point of a clean slab, with the search for lower states, in the DFT code (64 atoms): 455 s on 16 vCPUs (AMD EPYC).", "PBEsol states of a free atom in the DFT code (1 atoms): 26 s on 8 vCPUs (AMD EPYC).", "PBEsol single points for the adatom's vibrations in the DFT code, 2 runs (65 atoms): 285 to 393 s each on 16 vCPUs (AMD EPYC).", "r²SCAN+rVV10 single point of a clean slab, with the search for lower states, in the DFT code (64 atoms): 2,646 s on 16 vCPUs (AMD EPYC).", "r²SCAN+rVV10 states of a free atom in the DFT code (1 atoms): 152 s on 8 vCPUs (AMD EPYC).", "r²SCAN+rVV10 points that settle a minimum, and its search for lower states, in the DFT code, 2 runs (65 atoms): 3,962 to 5,681 s each on 16 vCPUs (AMD EPYC).", "r²SCAN+rVV10 points that settle a saddle, and its search for lower states, in the DFT code, 2 runs (65 atoms): 4,088 to 8,898 s each on 16 vCPUs (AMD EPYC, Intel Xeon).", "RPBE relaxation of a bulk metal in the DFT code (1 atoms): 6 s on 8 vCPUs (AMD EPYC).", "RPBE relaxation of a clean slab, 2 runs (64 atoms): 41 to 1,296 s each on 16 vCPUs (AMD EPYC).", "RPBE single point of a clean slab, with the search for lower states, in the DFT code (64 atoms): 1,480 s on 16 vCPUs (AMD EPYC).", "RPBE states of a free atom in the DFT code (1 atoms): 30 s on 8 vCPUs (AMD EPYC).", "RPBE points that settle a minimum, and its search for lower states, in the DFT code, 2 runs (65 atoms): 2,188 to 4,842 s each on 16 vCPUs (AMD EPYC, Intel Xeon).", "RPBE points that settle a saddle, and its search for lower states, in the DFT code, 2 runs (65 atoms): 2,842 to 3,556 s each on 16 vCPUs (AMD EPYC)."]}